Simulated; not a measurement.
{"formula": "Ti3FeCo2", "space_group": "P-3m1", "property": "orbital make-up of the electronic states", "method": {"name": "r²SCAN, with Löwdin's projections of the states", "program": "our DFT code", "known_error": "In our tests on 61 crystals, our DFT code and VASP agreed within 0.05 eV on a centre and 1 point on a share nine times in ten, but another choice of orbitals often changes a share by 10 to 60% of itself, and typically moves a centre by 0.1 eV, or by 0.3 for an early metal's d and 0.7 for a metal's p."}, "notes": ["Our DFT code projects the states on free atoms' orbitals, made orthogonal by Löwdin's method, and our own script averages over energy, so counts and shares are approximate.", "A shell's centre is the mean energy of the middle 80% of its filled states, over all its element's atoms, and its marks are the means around their 10% and 90% points. Its count includes its share of the bonds, so a formally empty shell has one too.", "Energies are from the Fermi level, and states are counted down to −12 eV, or −17 for Ti 3d. A shell may have gaps between its marks, so its centre is a mean and needn't be a level. Weight in a distant band can pull a mark far out, and the centre too.", "Densities of states are of both spins, and are converged to about 5%, except beside narrow peaks and in dips. Those at the Fermi level are averaged over about 0.1 eV, so beside a steep edge they take in its tail.", "The rest of the states lies in shells that aren't named, such as most elements' outer s, or in no orbital, as between the atoms. Most metals' empty p shells aren't projected on, so their neighbours' counts and shares take in part of that weight.", "The remaining notes are on the crystal's structure and ground state.", "r²SCAN can give a metal moments that are too large, or that the real one lacks, and can choose the wrong order."], "values": {"filled_shells": {"Ti 3d": {"electrons_per_atom": 2.9, "centre_eV": -2.31, "lower_mark_eV": -4.0, "upper_mark_eV": -0.7}, "Fe 3d": {"electrons_per_atom": 6.9, "centre_eV": -1.98, "lower_mark_eV": -3.5, "upper_mark_eV": -0.9}, "Co 3d": {"electrons_per_atom": 7.8, "centre_eV": -2.6, "lower_mark_eV": -3.9, "upper_mark_eV": -1.3}}, "states_at_the_fermi_level_per_eV_per_atom": 0.48, "mean_states_per_eV_per_atom_in_ranges_from_the_fermi_level": {"−1.5 to 0 eV": 0.86, "−0.3 to 0 eV": 0.42, "0 to 0.3 eV": 0.55, "0 to 1.5 eV": 1.22}, "shares_at_the_fermi_level_percent": {"Ti 3d": 55, "Co 3d": 13, "Fe 3d": 10, "the rest": 22}, "states_at_the_fermi_level_per_eV_per_atom_of_its_element": {"Ti 3d": 0.53, "Fe 3d": 0.29, "Co 3d": 0.19}}, "structure": {"cell": {"a": 4.218, "c": 10.336}, "sites": [["Ti", "2c", 0, 0, 0.2479], ["Ti", "2d", "1/3", "2/3", 0.0832], ["Ti", "2d", "1/3", "2/3", 0.5855], ["Fe", "2d", "1/3", "2/3", 0.8329], ["Co", "1a", 0, 0, 0], ["Co", "1b", 0, 0, 0.5], ["Co", "2d", "1/3", "2/3", 0.3347]], "relaxed_in": "r²SCAN", "starting_structure": "a calculated one from the Alexandria database"}, "ground_state": {"method": "r²SCAN", "program": "our DFT code", "energy_above_hull_meV_per_atom": 0, "magnetic_order": "ferrimagnetic"}, "notes_on_the_results": {"notes": ["Within 1.5 eV of the Fermi level the density of states, per eV and atom and averaged over about 0.1 eV, is highest (2.35) at +1.40 eV. Within 1.5 eV of the Fermi level it is lowest (0.36) at −0.30 eV."]}, "run_times": {"this_property": ["Our DFT code, r²SCAN single point with density of states (12 atoms, 400 k-points, 2,268-point k-mesh for the density of states, spin-polarised): 64 s on 16 vCPUs (AMD EPYC)."]}}